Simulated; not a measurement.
{"film": "amorphous In–Zn oxide (In:Zn = 2:1)", "defect": "one H in an oxygen vacancy", "method": "Plane-wave PAW DFT in VASP 6.6.1, with the potentials In_d, Ga_d_GW, Zn, O and H, at 450 eV, in a periodic amorphous cell of about 72 metal atoms, made self-consistent at the one k-point (¼, ¼, ¼). Each run begins with a rough one in PBEsol, which in a charged cell gives a BRMIX warning, as it starts from neutral atoms. Every run is a single point at a structure that r²SCAN relaxed in our DFT code, in a cell that a learned potential had quenched. A defect's structure is a minimum from a search about one site. It needn't be the lowest there, nor its charge the stable one. The cell has one defect for about 100 O, and a uniform background cancels any charge. Its O are matched to the perfect film's by the least movement, which also names any vacant site, and a distance from the defect is from the nearest of that site and its H. r²SCAN and LAK are meta-GGAs, and HSE06 is a screened hybrid. A quadrupole coupling, as NMR sees it, is C_Q = eQV_zz/h, where V_zz is the largest principal value in size of the electric field gradient at the nucleus, with the atoms at rest and no spin. η is that tensor's asymmetry, from 0 to 1, and near 1 the sign of C_Q means little. Q is 2.85783 for ²H, −25.58 for ¹⁷O, 772 for ¹¹⁵In, 107 for ⁷¹Ga and 122 for ⁶⁷Zn, in mb (Pyykkö, Mol. Phys. 116, 1328, 2018), the last good to 8%. The cores are frozen, so their polarisation is left out. The atoms described are any H, any hydroxyl's O, the nearest metal to any H on metal and, where electrons are trapped, the nearby metal or pair of metals whose spheres gain most s electrons in r²SCAN. Beside an H, those must also match the metals that hold the electrons in our DFT code. If that leaves no O or no metal, the most changed one is added, which is that within 4 Å whose 1s level the defect moves most, up or down. In, Ga and Zn count as bonded to O within 2.65, 2.35 and 2.5 Å, and to H within 2.45, 2.2 and 2.25, and H to O within 1.3.", "film's_making": "The film is modelled by 8 cubic, periodic and stoichiometric cells of 168 atoms, with no surface and no hydrogen of their own. A learned potential cooled each from a melt, at 30 K/ps from 1,900 to 700 K, at no pressure. Most compositions were cooled more slowly, but those like this one then tend to crystallise. r²SCAN relaxed the cells to zero pressure, though a cube keeps a shear stress of about 1 GPa, and aged them: it put a vacancy (neutral, and +2) or a proton at each O, or a hydride beside each metal atom, relaxed, undid that and relaxed again, and kept any form that was over 0.04 eV lower with no O–O or metal–metal bond. A wider search can still find lower ones. A sputtered or ALD film isn't made so, and its structure may differ.", "known_errors": "Against PySCF's r²SCAN with all electrons in 11 small molecules, the gradients at In, Ga and Zn were on average 10 to 12% too small with the usual potentials, and 2 to 4% with semicore ones, which free the next s and p shells. With either they were about 4% too small at O, and 3% too large at H. In four cells of amorphous InGaZnO₄, semicore potentials raised In's by 10%, Ga's by 9% and Zn's by 4%. No value here is corrected for that. In five defects' cells with the usual potentials, a cutoff of 600 eV or four k-points moved an element's in r²SCAN by under 1% on average. No larger cell was tried, and no second code has repeated a film.", "lab_check": "Against seven measured couplings of Zn, Ga and O in crystalline oxides and hydroxides, r²SCAN's median miss was 20%, which misses our bar of 15%, LAK's 20% and HSE06's 18%. r²SCAN's were 20 to 26% too small at three Ga, 43% at the one Zn, and up to 17% too large at three O. With semicore potentials, which we tried afterwards, its median miss was 18%. We found none at In or H, or in a film.", "series": "Quadrupole couplings: single H atoms in oxygen vacancies in amorphous In–Zn oxide (In:Zn = 2:1)", "cell": {"name": "cell 8, site 113", "atoms_with_no_defect": "In48 Zn24 O96", "side_Å": 13.08, "film's_density_g/cm³": 6.48}, "charge": "+1", "hydrogen_is": "H on metal", "metals_about_the_vacant_site_in_the_perfect_film": "In3Zn", "atoms_within_4_Å_of_the_defect_or_described_below,_by_their_numbers_in_this_cell,_xyz_in_Å": "the vacant site: -0.04 0.45 -0.17; H 167: 0.00 0.00 0.00; In 26: 1.62 -0.51 0.82; In 15: -2.03 0.28 0.52; In 40: 0.65 2.51 0.97; O 87: -1.36 2.11 1.37; Zn 51: -0.88 2.44 -1.75; O 137: 0.93 0.92 2.39; O 104: 2.52 1.44 0.22; O 130: -2.35 1.17 -1.53; O 72: -2.37 -1.59 -0.56; O 131: 0.68 3.19 -0.99; O 88: -1.81 -0.83 2.27; O 121: 0.02 -0.97 -2.95; O 166: 0.85 -2.15 2.09; O 80: 2.72 -1.93 -0.16; In 21: -1.17 -2.44 -2.06; In 1: -0.45 -0.14 3.58; O 93: 0.02 -3.62 -0.77; O 129: -0.52 2.07 -3.68; In 33: 2.84 2.83 -1.45", "about_this_form": ["The film doesn't go back once this defect is undone, so its changes include a lasting rearrangement."], "nuclei": [{"nucleus": "²H of atom 167", "is": "an H on metal", "neighbours_(and_how_many_O_each_metal_has)": "In at 1.88 Å (5 O), In at 2.11 Å (5 O); nearest O at 2.73 and 2.87 Å", "C_Q_MHz": {"r²SCAN": 0.048, "LAK": 0.051, "HSE06": 0.05}, "η": {"r²SCAN": 0.05, "LAK": 0.05, "HSE06": 0.06}}, {"nucleus": "¹⁷O of atom 87", "is": "the most changed O within 4 Å", "neighbours_(and_how_many_O_each_metal_has)": "In at 2.08 Å (5 O), In at 2.09 Å (5 O), In at 2.13 Å (5 O)", "from_the_defect_Å": 2.63, "in_the_perfect_film": "In at 2.08 Å (5 O), In at 2.12 Å (6 O), In at 2.18 Å (6 O)", "moved_from_there_Å": 0.3, "in_the_perfect_film_in_r²SCAN": {"C_Q_MHz": 3.11, "η": 0.7}, "C_Q_MHz": {"r²SCAN": 4.56, "LAK": 4.22, "HSE06": 4.83}, "η": {"r²SCAN": 0.38, "LAK": 0.36, "HSE06": 0.38}}, {"nucleus": "¹¹⁵In of atom 26", "is": "the nearest metal to an H on metal", "neighbours": "O at 2.05, 2.22, 2.22, 2.23 and 2.60 Å; H at 1.88 Å; nearest metal In at 3.18 Å", "from_the_defect_Å": 1.88, "in_the_perfect_film": "O at 2.03, 2.14, 2.20, 2.23, 2.23 and 2.61 Å; nearest metal In at 3.02 Å", "moved_from_there_Å": 0.1, "in_the_perfect_film_in_r²SCAN": {"C_Q_MHz": -283, "η": 0.61}, "C_Q_MHz": {"r²SCAN": -251, "LAK": -249, "HSE06": -268}, "η": {"r²SCAN": 0.36, "LAK": 0.36, "HSE06": 0.38}}], "other_atoms_within_4_Å": {"columns": "the atom (and its neighbours), its distance from the defect in Å, C_Q in MHz in the perfect film in r²SCAN, the same here in r²SCAN, LAK and HSE06, and η here in r²SCAN", "rows": ["In 15 (5 O and 1 H, was 6 O) 2.11 47 166 165 177 0.21", "In 40 (5 O, was 6 O) 2.46 -138 -201 -200 -211 0.95", "Zn 51 (4 O) 2.67 30.9 34.8 35.5 35.1 0.68", "O 137 (In4) 2.73 1.85 -2.10 -2.00 -2.17 0.83", "O 104 (In4) 2.77 2.17 2.20 1.96 2.39 0.41", "O 130 (In2Zn2) 2.77 1.89 2.39 2.26 2.53 0.58", "O 72 (In3Zn) 2.91 -2.54 2.49 2.34 -2.63 0.98", "O 131 (In3Zn) 2.94 -1.95 1.66 1.44 1.78 0.09", "O 88 (In2Zn) 3.02 3.95 4.85 4.38 5.13 0.46", "O 121 (In3) 3.11 3.84 4.12 3.72 4.38 0.41", "O 166 (In3Zn) 3.12 -1.66 -1.39 -1.30 -1.46 0.84", "O 80 (In2Zn) 3.34 4.61 4.87 4.49 5.17 0.23", "In 21 (5 O) 3.40 214 201 197 213 0.40", "In 1 (4 O) 3.61 241 -252 -251 -268 0.99", "O 93 (In2Zn2) 3.71 -2.62 -2.99 -2.68 -3.24 0.57", "O 129 (In2Zn2) 3.89 1.58 -1.05 -1.03 -1.09 0.29", "In 33 (6 O) 3.94 191 179 177 190 0.25"]}, "run_times": ["r²SCAN ground state, with core levels and field gradients, in VASP, 2 runs (168 atoms): 753 to 995 s each on 16 vCPUs (AMD EPYC).", "LAK ground state, with core levels and field gradients, in VASP (168 atoms): 854 s on 16 vCPUs (Intel Xeon).", "HSE06 ground state, with core levels and field gradients, in VASP (168 atoms): 3,046 s on 16 vCPUs (Intel Xeon)."]}